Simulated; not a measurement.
{"formula": "PdGa5", "space_group": "I4/mcm", "property": "Seebeck coefficient against doping and temperature", "of": {"carriers": "holes"}, "method": {"name": "Boltzmann equation at a constant relaxation time, on HSE06's bands with spin–orbit coupling, as our own script fitted them to its levels and r²SCAN's", "program": "The DFT code and BoltzTraP2 26.3.1", "known_error": "In our tests on five undoped semimetals at 300 K, it had the wrong sign in two, and missed the measured coefficients by 8 to 79 μV/K, while it gave another, Fe₂VAl, a false gap of about 1 eV. In later tests with the DFT code on ScAs and WSi₂, whose bands overlap by over 1 eV, it had the right signs, and missed their small coefficients by up to 7 μV/K. Our only test on a doped crystal whose bands overlap by over 0.1 eV in r²SCAN was Cu₃SbSe₄, which is really a semiconductor, and there it missed measured coefficients by up to 370 μV/K."}, "notes": ["Each mass is that of one parabolic band with as many holes and the same conductivity or Seebeck coefficient. Those are of the holes alone, and count the undoped crystal's own among them.", "The values without an axis are for grains of all orientations side by side.", "While one sign of carrier conducts, the coefficient depends on how the relaxation time changes with energy, and not on its length. The second set of values has scattering in proportion to the density of states, which in doped crystals missed measurements by more, nearly always falling short, and sometimes had the wrong sign. Among undoped semimetals it had the measured sign in CoSi, NbP, NbAs, TaAs and ScAs, but on r²SCAN's bands not in Fe₂VAl.", "Doping only moves the Fermi level in the static crystal's bands, which is crude at 10²¹ per cm³. Phonon drag and polarons are left out, and whether the crystal can be so doped or so heated isn't calculated."], "caution": "Some of these results are doubtful; see the notes after them.", "structure": {"cell": {"a": 6.434, "c": 9.916}, "sites": [["Pd", "4a", 0, 0, 0.25], ["Ga", "4c", 0, 0, 0], ["Ga", "16l", 0.1453, 0.6453, 0.1395]], "relaxed_in": "r²SCAN", "starting_structure": "a measured one from the Crystallography Open Database"}, "values": {"seebeck_coefficient_microvolt_per_K": null}, "ground_state": {"method": "r²SCAN", "program": "dft", "energy_above_hull_meV_per_atom": 12, "magnetic_order": "none"}, "notes_on_the_results": {"notes": ["The fit to HSE06's levels misses by more than our check allows. The interpolation misses further points by about 30 meV, which is more than our check allows. So the figures are only a guide, and aren't counted as this crystal's values.", "The bands are r²SCAN's, corrected by a fit to HSE06's own levels at 59 k-points. Near the edges the fit misses a point that is left out of it by about 37 meV, on average.", "The bands have an overlap of 1.12 eV, against an overlap of 1.01 eV in r²SCAN with spin–orbit coupling. A narrow gap or an overlap can change much with the method, and these results with it. HSE06 was made self-consistent on a thin k-mesh, which can widen a narrow gap by about 0.05 eV.", "Within 0.3 eV of their top, the valence bands have maxima at a point near k = (0.65, 0.01, 0) (4 valleys) and at a point near k = (0.19, 0.17, 0) (4 valleys, 0.30 eV lower). Here k is in the reciprocal axes of the conventional cell. Valleys with a barrier of under 15 meV between them count as one.", "BoltzTraP2 interpolated the bands from 674 k-points that symmetry leaves distinct, and misses further points in and around the overlap by about 30 meV.", "If the real crystal has a gap, even HSE06 may leave it too narrow or closed, since the structure was relaxed without one, which can move the bonds that set it.", "The undoped crystal's own electrons and holes change the coefficient by 10 μV/K or more up to 10²¹ per cm³ at 300 K, up to 10²¹ at 600 K and up to 10²¹ at 900 K, and the second set's often at heavier doping and lower temperature too. Those values, of which some even have their sign reversed, hang on the overlap, and on giving electrons and holes the same relaxation time.", "The undoped values hang on the overlap, and the coefficient above all on the assumption that electrons and holes have the same relaxation time.", "The highest power factor is sought among the dopings of 10¹⁷ to 10²¹ per cm³ that give the coefficient the carriers' own sign, and leave the Fermi level within 0.5 eV of the overlap. At 300, 600 and 900 K it is still rising at one of those limits. At 300, 600 and 900 K its coefficient is under 100 μV/K in size, so the carriers' own conduction of heat would leave a poor thermoelectric."]}, "run_times": {"this_property": ["r²SCAN+SOC single point with band energies, 12 runs (12 atoms, 245 k-points): from 16 s (bands at 5 k-points) to 59 s (bands at 81 k-points) on 16 vCPUs (AMD EPYC), summing to 7.5 min.", "Gaussian-process model of a hybrid's correction to the bands, 5 runs: 1 to 2 s each on 4 vCPUs (Intel Xeon), summing to 7 s.", "HSE06+SOC single point with band energies, 4 runs (12 atoms, 16 k-points, light settings): from 8.8 min (bands at 12 k-points) to 12 min (bands at 18 k-points) on 16 vCPUs (AMD EPYC), summing to 40 min.", "BoltzTraP2, band interpolation and Boltzmann transport (12 atoms, 12 bands, 674 irreducible k-points): 17 s on 4 vCPUs (Intel Xeon).", "BoltzTraP2, band interpolation and search for valleys (12 atoms, 12 bands, 674 irreducible k-points): 13 s on 4 vCPUs (Intel Xeon).", "Together these used 13 vCPU-hours."]}}